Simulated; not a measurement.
{"formula": "YAg2In", "space_group": "Fm-3m", "property": "surface energy and work function", "of": {"face": "(1 0 0)", "termination": "half a plane of Ag, with YIn at 1.74 Å beneath it as cut"}, "method": {"name": "r²SCAN on a slab", "program": "dft", "known_error": "In our r²SCAN tests, work functions were 0.2 eV too low on average and up to 0.7 (37 faces of 16 crystals), and five elements' mean surface energies within 21% of measurement; compounds' are untested."}, "notes": ["The surface stress is rough: in our test on one face of a metal, it went from 0.8 to 1.9 N/m with the mesh and the thickness.", "The cut leaves half of one plane on each side, and a face that ends in a whole plane can have very different values.", "The cut breaks 16.6 Ag–Ag (3.48 Å), 16.6 Ag–In (3.01 Å), 16.6 Y–Ag (3.01 Å) and 8.3 Y–In (3.48 Å) bonds per nm², for the two new faces together.", "The slab is bare and stoichiometric. A learned potential (PET-OMat) chose its cut and starting positions, from which r²SCAN relaxed it. A reconstruction may have been missed, and no other thickness was tried."], "structure": {"cell": {"a": 6.952}, "sites": [["Y", "4a", 0, 0, 0], ["Ag", "8c", 0.25, 0.25, 0.25], ["In", "4b", 0.5, 0.5, 0.5]], "relaxed_in": "r²SCAN", "starting_structure": "a measured one from the Crystallography Open Database", "slab": {"atoms": 40, "thickness_A": 17.4, "surface_cell": {"a": 4.92, "b": 9.83, "gamma": 90.0}}}, "values": {"surface_energy_J_per_m2": 1.2, "work_function_eV": 3.96, "tensile_surface_stress_averaged_over_directions_N_per_m": 1.1, "outer_atoms_move_out_from_slab_middle_A": {"Ag": -0.2}}, "ground_state": {"method": "r²SCAN", "program": "dft", "energy_above_hull_meV_per_atom": 0, "magnetic_order": "none"}, "notes_on_the_results": {"notes": ["Another cut of this face gives 1.21 J/m², as the mean of its two sides."]}, "run_times": {"this_property": ["The learned potential PET-OMat, first guess at the structure, which DFT may not use (4 atoms): 11 s on 4 vCPUs (AMD EPYC).", "The learned potential PET-OMat, screening and relaxations of candidate slabs, 3 runs (at most 112 atoms): from 51 s (1 face) to 74 s (8 faces) on 16 vCPUs, summing to 2.9 min.", "r²SCAN relaxation in a fixed cell, 6 runs (cell with vacuum): from 17 s (16 atoms, 64 k-points, 4 steps) to 93 s (32 atoms, 40 k-points, 6 steps) on 16 vCPUs (AMD EPYC), summing to 4.6 min.", "r²SCAN single point, 8 runs: from 17 s (16 atoms, 121 k-points, cell with vacuum) to 82 s (32 atoms, 77 k-points, cell with vacuum) on 16 vCPUs (AMD EPYC), summing to 5.2 min.", "r²SCAN single point, 3 runs (4 atoms): from 16 s (2,299 k-points) to 27 s (2,376 k-points) on 4 vCPUs (AMD EPYC), summing to 69 s.", "Together these used 3.5 vCPU-hours.", "These runs were for 6 cuts of its faces together."]}}